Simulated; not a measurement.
{"formula": "RuSbPo", "space_group": "P2_1/c", "property": "Mössbauer parameters", "of": {"nucleus": "121Sb"}, "method": {"name": "r²SCAN", "program": "dft", "known_error": "In our tests its isomer shifts missed 16 measured ones by 0.5 mm/s on average, and its quadrupole couplings missed 83 measured ones of various elements, three of them Sb's, by 10% in the median."}, "notes": ["The parameters are for atoms at rest. Velocities are for the γ ray of 37.13 keV. The coupling is eQVzz, for the ground level's tabulated quadrupole moment Q of −543 mb (Stone, IAEA, INDC(NDS)-0833, 2021).", "The isomer shift is against InSb, from the density at the nucleus by a straight line that is fitted to the measured shifts of 16 sites. In our tests that line put InSb itself at +0.47 mm/s, and not at zero. How well it ranks similar crystals hasn't been tested.", "Spin–orbit coupling is left out, which can move the gradients at and beside Sb and Po. In our tests it moved some heavy elements' by next to nothing, and Bi's in Bi₂Se₃ by over half.", "The remaining notes are on the crystal's structure and ground state.", "Nearly all the compounds of Po from which the hull is built are copies of like elements' compounds, so a missing competing phase is likelier than usual.", "Without spin–orbit coupling, the gap in r²SCAN of a compound of Pb, Bi or Po can be far wider than the real one, as it is in PbTe and Bi₂Te₃."], "structure": {"cell": {"a": 6.796, "b": 6.696, "c": 6.86, "beta": 114.81}, "sites": [["Ru", "4e", 0.2323, 0.008, 0.2093], ["Sb", "4e", 0.363, 0.1426, 0.6143], ["Po", "4e", 0.1547, 0.6349, 0.3179]], "relaxed_in": "r²SCAN", "starting_structure": "a guess, made by putting other elements into another crystal's structure, with its cell estimated from like compounds, by learned potentials and a fit to DFT's volumes"}, "values": {"sites": {"Sb": {"isomer_shift_mm_per_s": -0.26, "quadrupole_coupling_mm_per_s": -13.11, "Vzz_1e21_V_per_m2": 29.9, "asymmetry": 0.34, "Vzz_axis": "at 82° to its shortest bond (to Ru)"}}}, "ground_state": {"method": "r²SCAN", "program": "dft", "energy_above_hull_meV_per_atom": 16, "magnetic_order": "none"}, "notes_on_the_results": {"notes": ["By Löwdin's projections, Sb's valence shell holds 1.68 s and 3.23 p electrons, of which the p orbital along the axis of Vzz holds 0.92 electrons, and the two across it 1.16 each on average. These counts move charge from anions to cations, so they compare only between sites with like neighbours, and to about 0.03 electron. In our tests such counts followed large changes of a gradient, but not always those of about 10%. In a few test crystals an s electron was worth about −19 mm/s of shift, and a p electron +1."]}, "run_times": {"this_property": ["r²SCAN single point with electric field gradients (12 atoms, 150 k-points): 49 s on 4 vCPUs (Intel Xeon).", "r²SCAN single point (12 atoms, 150 k-points): 78 s on 4 vCPUs (Intel Xeon).", "Together these used 8.5 vCPU-minutes."]}}